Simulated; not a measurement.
{"formula": "Ti3PdPt2", "space_group": "Cmmm", "property": "relaxed structure and formation energy", "method": {"name": "r²SCAN", "program": "dft", "known_error": "On alloys and other crystals with few anions or none in our tests, it missed measured formation enthalpies by 0.05 eV per atom and volumes by 1.5% on average. Its competing phases and elements may have used any of our builds. Put on one zero, their energies agreed within 0.13 meV per atom in nine of ten, but about one magnetic run in fifty ended in another state."}, "notes": ["A learned potential took the relaxation's first steps, and DFT finished it. No distortion of lower symmetry was looked for, except any that an order of spins or orbitals brings, so the crystal may be unstable against one.", "The values with spin–orbit coupling rest on a further run, with no atom moved and the spins started along c. All the others leave it out.", "The hull is built from a list of measured and predicted phases of these elements, in the same method. Most of those were relaxed by a learned potential and then loosely by DFT, which in a few left the potential's cell as it was.", "In our tests the cohesive energies of 22 transition metals missed by 0.4 eV per atom on average, and a compound carries its elements' errors in proportion.", "The states at the Fermi level are averaged over about 0.1 eV.", "A label such as Ti1 counts that element's sites, in the structure's order.", "The formation energy is relative to ω-Ti (lower in r²SCAN than its usual form), fcc Pd (ferromagnetic in r²SCAN, unlike the real metal; the moments lower that metal by about 10 meV per Pd atom) and fcc Pt.", "Our list of phases has no other structure of this formula, so none was compared.", "r²SCAN can give a metal moments that are too large, or that the real one lacks, and can choose the wrong order."], "values": {"formation_energy_eV_per_atom": -0.848, "energy_above_hull_meV_per_atom": 22, "cohesive_energy_eV_per_atom": 5.77, "band_gap_eV": 0.0, "states_at_fermi_level_per_eV_per_atom": 0.66, "unenhanced_sommerfeld_coefficient_mJ_per_K2_per_mol_of_atoms": 1.55, "density_g_per_cm3": 11.51, "volume_Å3_per_atom": 15.39, "magnetic_order": "antiferromagnetic", "kind_of_order_is_decided_in_this_method": true, "net_moment_μB_per_formula_unit": 0.0, "formation_energy_with_spin_orbit_eV_per_atom": -0.843, "band_gap_with_spin_orbit_eV": 0.0, "states_at_fermi_level_with_spin_orbit_per_eV_per_atom": 0.67, "dimensions_of_bonding": 3, "is_polar": false, "nearest_neighbours_Å": {"Ti–Pt": 2.77, "Ti–Pd": 2.78}, "neighbours": {"Ti1": "4 Pt at 2.77 Å, 4 Pd at 2.78 Å and 4 Ti at 2.83 Å [cuboctahedron]", "Ti2": "6 Pt (2 at 2.77 and 4 at 2.78 Å), 2 Pd at 2.78 Å and 4 Ti (2 at 2.81 and 2 at 2.83 Å) [cuboctahedron]", "Pd": "8 Ti at 2.78 Å and 4 Pt at 2.82 Å [cuboctahedron]", "Pt": "8 Ti (4 at 2.77 and 4 at 2.78 Å), 2 Pd at 2.82 Å and 2 Pt at 2.84 Å [cuboctahedron]"}, "shortest_distances_of_other_pairs_Å": {"Pd–Pd": 3.86}, "lowest_mixture_of_other_formulas": [{"formula": "TiPt", "space_group": "P2_1/m", "share_of_atoms": 0.417, "formation_energy_eV_per_atom": -1.005, "structure_is_by_analogy": true}, {"formula": "Ti5Pt3", "space_group": "P-4m2", "share_of_atoms": 0.333, "formation_energy_eV_per_atom": -0.866, "structure_is_by_analogy": true}, {"formula": "TiPd2", "space_group": "Immm", "share_of_atoms": 0.25, "formation_energy_eV_per_atom": -0.649, "structure_is_from": "the Materials Project"}], "energy_above_that_mixture_meV_per_atom": 22}, "structure": {"cell": {"a": 3.997, "b": 11.974, "c": 3.859}, "sites": [["Ti", "2a", 0, 0, 0], ["Ti", "4i", 0, 0.3323, 0], ["Pd", "2c", 0.5, 0, 0.5], ["Pt", "4j", 0, 0.1659, 0.5]], "relaxed_in": "r²SCAN", "before_relaxation": {"source": "a calculated one from the Alexandria database", "space_group": "Cmmm", "cell": {"a": 4.007, "b": 11.999, "c": 3.878}, "sites": [["Ti", "2a", 0, 0, 0], ["Ti", "4i", 0, 0.3321, 0], ["Pd", "2c", 0.5, 0, 0.5], ["Pt", "4j", 0, 0.1657, 0.5]]}}, "run_times": {"relaxation_and_ground_state": ["The learned potential PET-MAD, first guess at the structure, which DFT may not use (6 atoms): 9 s on 4 vCPUs (AMD EPYC).", "r²SCAN single point, 9 runs (6 atoms): from 8 s (120 k-points, spin-polarised) to 37 s (480 k-points, spin-polarised, light settings) on 4 vCPUs (AMD EPYC), summing to 2.4 min.", "r²SCAN single point, 12 runs (spin-polarised): from 9 s (12 atoms, 288 k-points, light settings) to 36 s (12 atoms, 270 k-points, light settings) on 16 vCPUs (AMD EPYC), summing to 3.7 min.", "r²SCAN relaxation, 3 runs (6 atoms, spin-polarised): from 12 s (400 k-points, 5 steps) to 17 s (972 k-points, 4 steps) on 16 vCPUs (AMD EPYC), summing to 45 s.", "r²SCAN single point with band energies (12 atoms, 540 k-points, bands at 204 k-points, spin-polarised): 33 s on 16 vCPUs (AMD EPYC).", "r²SCAN single point with density of states (12 atoms, 96 k-points, 768-point k-mesh for the density of states, spin-polarised): 24 s on 16 vCPUs (AMD EPYC).", "r²SCAN+SOC single point with density of states (12 atoms, 96 k-points, 768-point k-mesh for the density of states): 81 s on 16 vCPUs (AMD EPYC).", "Together these used 2.0 vCPU-hours."]}}